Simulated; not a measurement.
{"formula": "CsRbCeBr6", "space_group": "P-31c", "property": "relaxed structure and formation energy", "method": {"name": "r²SCAN+rVV10", "program": "dft", "known_error": "On compounds with a large volume per atom in our tests, it missed measured formation enthalpies by 0.06 eV per atom and volumes by 1.7% on average. Its competing phases and elements may have used any of our builds. Put on one zero, their energies agreed within 0.13 meV per atom in nine of ten, but about one magnetic run in fifty ended in another state."}, "notes": ["The hull is built from a list of measured and predicted phases of these elements, in the same method. Most of those were relaxed by a learned potential and then loosely by DFT, which in a few left the potential's cell as it was.", "The formation energy is relative to bcc Cs, bcc Rb, fcc Ce and solid Br₂.", "Our list of phases has no other structure of this formula, so none was compared.", "r²SCAN leaves the 4f electron of trivalent Ce at the Fermi level, which can make an insulator a metal. A partly filled 4f shell has several states in r²SCAN, and a calculation can end in one that is up to 0.1 eV per atom above the lowest.", "The gap of a halide in r²SCAN+rVV10 is typically 25 to 35% too narrow, by our tests."], "caution": "Some of these results are doubtful; see the notes after them.", "structure": {"cell": {"a": 8.441, "c": 12.702}, "sites": [["Cs", "2b", 0, 0, 0], ["Rb", "2c", "1/3", "2/3", 0.25], ["Ce", "2d", "2/3", "1/3", 0.25], ["Br", "12i", 0.057, 0.4018, 0.6247]], "relaxed_in": "r²SCAN+rVV10", "before_relaxation": {"source": "a calculated one from the Alexandria database", "space_group": "P-31c", "cell": {"a": 8.481, "c": 14.057}, "sites": [["Cs", "2b", 0, 0, 0], ["Rb", "2c", "1/3", "2/3", 0.25], ["Ce", "2d", "2/3", "1/3", 0.25], ["Br", "12i", 0.0593, 0.3994, 0.6352]]}}, "values": {"formation_energy_eV_per_atom": -1.883, "energy_above_hull_meV_per_atom": 76, "cohesive_energy_eV_per_atom": 3.53, "band_gap_eV": 1.45, "gap_is_direct": true, "least_direct_gap_eV": 1.45, "density_g_per_cm3": 3.55, "volume_Å3_per_atom": 43.54, "magnetic_order": "none", "dimensions_of_bonding": 3, "is_polar": false, "nearest_neighbours_Å": {"Ce–Br": 2.79, "Rb–Br": 3.44, "Cs–Br": 3.55}, "neighbours": {"Cs": "6 Br at 3.55 Å [CsBr₆ octahedron, angles 78 to 102°]", "Rb": "6 Br at 3.44 Å", "Ce": "6 Br at 2.79 Å [CeBr₆ octahedron]", "Br": "1 Ce at 2.79 Å, 1 Rb at 3.44 Å and 1 Cs at 3.55 Å"}, "lowest_mixture_of_other_formulas": [{"formula": "Cs2CeBr6", "space_group": "Fm-3m", "share_of_atoms": 0.5, "formation_energy_eV_per_atom": -1.992, "structure_is_by_analogy": true}, {"formula": "Rb2CeBr6", "space_group": "P2_1/c", "share_of_atoms": 0.5, "formation_energy_eV_per_atom": -1.926, "structure_is_from": "Alexandria"}], "energy_above_that_mixture_meV_per_atom": 76}, "notes_on_the_results": {"notes": ["DFT reaches this structure both by itself and after a learned potential has taken the relaxation's first steps. No distortion of lower symmetry was looked for, except any that an order of spins or orbitals brings, so the crystal may be unstable against one.", "No moments survive from a start with parallel spins.", "The band gap is direct, at a point near k = (0.67, −0.33, 0.33). The conduction bands are as low at M, to within 0.01 eV. Here k is in the reciprocal axes of the conventional cell.", "Its Ce comes out tetravalent, with no moment, which is doubtful in a compound without N, O, F or Cl: in our tests Ce was trivalent in all 30 such compounds that had a gap and a measured structure, though most of their formulas ask for that. So the real crystal, if it exists, may have moments on Ce, and then a narrower gap or none, whatever the method's usual error."]}, "run_times": {"relaxation_and_ground_state": ["The learned potential PET-MAD, first guess at the structure, which DFT may not use (18 atoms): 13 s on 4 vCPUs (AMD EPYC).", "r²SCAN+rVV10 single point, 2 runs (18 atoms, spin-polarised): 34 s (12 k-points) and 38 s (18 k-points) on 4 vCPUs (Intel Xeon).", "r²SCAN+rVV10 relaxation, 4 runs (18 atoms): from 9 s (12 k-points, 2 steps) to 14 s (48 k-points, 2 steps) on 16 vCPUs, summing to 46 s.", "r²SCAN+rVV10 single point with band energies, 2 runs (18 atoms, 18 k-points): 15 s (bands at 33 k-points) and 20 s (bands at 27 k-points) on 16 vCPUs (Intel Xeon).", "Together these used 27 vCPU-minutes."]}}